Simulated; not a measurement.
{"formula": "K2PbBe2F8", "space_group": "R-3m", "property": "infrared spectrum", "method": {"name": "r²SCAN, from the harmonic vibrations at Γ and the Born charges", "program": "dft", "known_error": "In our tests of r²SCAN on 200 measured infrared and Raman lines of 41 crystals, half of the frequencies were within 1.6% and nine in ten within 7%, soft ones worst, but no intensity was compared with a measurement."}, "notes": ["By symmetry, the optical modes are 5A1g + 6Eg, seen in Raman spectra alone; 5A2u + 6Eu, seen in infrared spectra alone; and A1u + A2g, seen in neither.", "Only a few kinds of bond are examined in naming a mode's motion, so it may also stretch others.", "The lines are at their harmonic, transverse frequencies, and a negative one is imaginary. Stability away from Γ wasn't calculated. Intensities are areas, averaged over directions and for a mole of the formula as it's written. A relative one has the largest as 100, and is null where symmetry forbids the line. Brackets give the direction of the field that is absorbed. Only the main shares of the kinetic energy are given.", "The values leave out spin–orbit coupling.", "The remaining notes are on the crystal's structure and ground state.", "Without spin–orbit coupling, the gap in r²SCAN of a halide of Tl or Pb is typically about 10% too narrow.", "With spin–orbit coupling a gap in r²SCAN is usually too narrow, so it needn't be nearer the real one than the gap without."], "caution": "Some of these results are doubtful; see the notes after them.", "structure": {"cell": {"a": 5.401, "c": 20.465}, "sites": [["K", "6c", 0, 0, 0.2025], ["Pb", "3a", 0, 0, 0], ["Be", "6c", 0, 0, 0.403], ["F", "6c", 0, 0, 0.3279], ["F", "18h", 0.1566, 0.8434, 0.5717]], "relaxed_in": "r²SCAN", "starting_structure": "a measured one from the Crystallography Open Database"}, "values": {"infrared_active_lines": 11, "strongest_line_cm-1": null, "as_calculated_for_the_unstable_structure": {"strongest_line_cm-1": 799, "its_intensity_km_per_mol": 2282, "total_intensity_km_per_mol": 4207, "highest_polar_longitudinal_frequency_cm-1": 890, "lines": [{"frequency_cm-1": -47, "symmetry": "Eu (⊥ c)", "relative_intensity": 7, "raman_active": false, "kinetic_energy": "F 62%, Pb 34%"}, {"frequency_cm-1": 107, "symmetry": "Eg", "relative_intensity": null, "raman_active": true, "kinetic_energy": "F 95%", "motion": "turns BeF₄ groups"}, {"frequency_cm-1": 111, "symmetry": "A2g", "relative_intensity": null, "raman_active": false, "kinetic_energy": "F 100%", "motion": "turns BeF₄ groups"}, {"frequency_cm-1": 114, "symmetry": "Eu (⊥ c)", "relative_intensity": 1, "raman_active": false, "kinetic_energy": "K 54%, F 30%, Pb 16%"}, {"frequency_cm-1": 115, "symmetry": "A1u", "relative_intensity": null, "raman_active": false, "kinetic_energy": "F 100%", "motion": "turns BeF₄ groups"}, {"frequency_cm-1": 124, "symmetry": "A2u (∥ c)", "relative_intensity": 7, "raman_active": false, "kinetic_energy": "Pb 51%, F 40%"}, {"frequency_cm-1": 132, "symmetry": "Eg", "relative_intensity": null, "raman_active": true, "kinetic_energy": "K 60%, F 39%"}, {"frequency_cm-1": 143, "symmetry": "A1g", "relative_intensity": null, "raman_active": true, "kinetic_energy": "K 72%, F 23%"}, {"frequency_cm-1": 157, "symmetry": "Eu (⊥ c)", "relative_intensity": 22, "raman_active": false, "kinetic_energy": "F 69%, K 25%"}, {"frequency_cm-1": 162, "symmetry": "Eg", "relative_intensity": null, "raman_active": true, "kinetic_energy": "F 57%, K 40%"}, {"frequency_cm-1": 178, "symmetry": "A2u (∥ c)", "relative_intensity": 9, "raman_active": false, "kinetic_energy": "K 79%, F 16%"}, {"frequency_cm-1": 195, "symmetry": "A1g", "relative_intensity": null, "raman_active": true, "kinetic_energy": "F 63%, K 27%", "motion": "shifts BeF₄ groups"}, {"frequency_cm-1": 257, "symmetry": "Eu (⊥ c)", "relative_intensity": 1, "raman_active": false, "kinetic_energy": "F 99%", "motion": "bends BeF₄ groups"}, {"frequency_cm-1": 266, "symmetry": "Eg", "relative_intensity": null, "raman_active": true, "kinetic_energy": "F 100%", "motion": "bends BeF₄ groups"}, {"frequency_cm-1": 372, "symmetry": "Eu (⊥ c)", "relative_intensity": 1, "raman_active": false, "kinetic_energy": "F 92%", "motion": "bends BeF₄ groups"}, {"frequency_cm-1": 376, "symmetry": "A2u (∥ c)", "relative_intensity": 3, "raman_active": false, "kinetic_energy": "F 89%", "motion": "bends BeF₄ groups"}, {"frequency_cm-1": 383, "symmetry": "Eg", "relative_intensity": null, "raman_active": true, "kinetic_energy": "F 93%", "motion": "bends BeF₄ groups"}, {"frequency_cm-1": 423, "symmetry": "A1g", "relative_intensity": null, "raman_active": true, "kinetic_energy": "F 95%", "motion": "bends BeF₄ groups"}, {"frequency_cm-1": 567, "symmetry": "A2u (∥ c)", "relative_intensity": 0, "raman_active": false, "kinetic_energy": "F 99%", "motion": "stretches Be–F symmetrically"}, {"frequency_cm-1": 569, "symmetry": "A1g", "relative_intensity": null, "raman_active": true, "kinetic_energy": "F 100%", "motion": "stretches Be–F symmetrically"}, {"frequency_cm-1": 799, "symmetry": "Eu (⊥ c)", "relative_intensity": 100, "raman_active": false, "kinetic_energy": "Be 84%, F 16%", "motion": "stretches Be–F antisymmetrically"}, {"frequency_cm-1": 800, "symmetry": "Eg", "relative_intensity": null, "raman_active": true, "kinetic_energy": "Be 84%, F 16%", "motion": "stretches Be–F antisymmetrically"}, {"frequency_cm-1": 826, "symmetry": "A2u (∥ c)", "relative_intensity": 31, "raman_active": false, "kinetic_energy": "Be 79%, F 21%", "motion": "stretches Be–F antisymmetrically"}, {"frequency_cm-1": 857, "symmetry": "A1g", "relative_intensity": null, "raman_active": true, "kinetic_energy": "Be 81%, F 19%", "motion": "stretches Be–F antisymmetrically"}]}}, "ground_state": {"method": "r²SCAN", "program": "dft", "energy_above_hull_meV_per_atom": 0, "magnetic_order": "none"}, "notes_on_the_results": {"notes": ["No line or strength counts as a value, since the structure is unstable.", "The Born charges, as means over directions and each element's atoms, are 1.22 for K, 2.98 for Pb, 1.82 for Be and −1.13 for F. A line's dipole needn't follow from the mean Born charges, since their principal values run from −1.53 to −0.82 for F.", "An imaginary frequency means that in r²SCAN the crystal would distort along that vibration. Moving the atoms along the vibration at 47i cm⁻¹ would lower the space group to Cm or C2, or further, depending on how its components are combined."]}, "run_times": {"this_property": ["r²SCAN DFPT Γ-point phonons, permittivity and Born charges with their ground state (13 atoms, 108 k-points, further k-points of its own for the field's response): 31 s on 16 vCPUs (Intel Xeon)."]}}